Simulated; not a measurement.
{"formula": "ScMgRh4In2", "space_group": "P4/mmm", "property": "electric field gradients and quadrupole couplings", "method": {"name": "r²SCAN", "program": "dft", "known_error": "In our tests on 74 crystals, 83 quadrupole couplings of various elements lay typically 10% from the measured ones, and within 25% four times in five, though small ones can be far off."}, "notes": ["The gradients are for atoms at rest. Vzz is the tensor's principal value of largest size. A coupling is the size of eQVzz/h, for the isotope's tabulated quadrupole moment Q (Stone, IAEA, INDC(NDS)-0833, 2021). A site's number counts its element's sites in the structure's order.", "Spin–orbit coupling is left out, which can move the gradients at and beside In. In our tests it moved some heavy elements' by next to nothing, and Bi's in Bi₂Se₃ by over half."], "caution": "Some of these results are doubtful; see the notes after them.", "values": {"sites": {"Sc": {"Vzz_1e21_V_per_m2": -0.14, "asymmetry": 0.0, "isotope": "45Sc", "quadrupole_coupling_size_MHz": 0.738, "highest_NQR_line_MHz": 0.158}, "Mg": {"Vzz_1e21_V_per_m2": 0.02}, "Rh": {"Vzz_1e21_V_per_m2": -1.68, "asymmetry": 0.43}, "In1": {"Vzz_1e21_V_per_m2": -1.29, "asymmetry": 0.0, "Vzz_axis": "along c", "isotope": "115In", "quadrupole_coupling_size_MHz": 24.1, "highest_NQR_line_MHz": 4.02}, "In2": {"Vzz_1e21_V_per_m2": 1.38, "asymmetry": 0.0, "Vzz_axis": "along c", "isotope": "115In", "quadrupole_coupling_size_MHz": 25.8, "highest_NQR_line_MHz": 4.3}}}, "structure": {"cell": {"a": 4.48, "c": 6.358}, "sites": [["Sc", "1a", 0, 0, 0], ["Mg", "1d", 0.5, 0.5, 0.5], ["Rh", "4i", 0, 0.5, 0.2524], ["In", "1b", 0, 0, 0.5], ["In", "1c", 0.5, 0.5, 0]], "relaxed_in": "r²SCAN", "starting_structure": "a calculated one from the Open Quantum Materials Database"}, "ground_state": {"method": "r²SCAN", "program": "dft", "energy_above_hull_meV_per_atom": 0, "magnetic_order": "none"}, "notes_on_the_results": {"notes": ["By Löwdin's projections, In1's p orbital along the axis of Vzz holds 0.79 electrons, and the two across it 0.83 each on average; In2's p orbital along the axis of Vzz holds 0.83 electrons, and the two across it 0.80 each on average. These counts move charge from anions to cations, so they compare only between sites with like neighbours, and to about 0.03 electron. In our tests an imbalance of under 0.2 electron followed the gradient poorly.", "At Sc, Mg and Rh, a coarser mesh of k-points may change the gradient by up to a quarter, or by 0.04 × 10²¹ V/m² where it is small.", "At Mg the asymmetry comes out as 0.00, and 25Mg's coupling and highest NQR line as 0.118 and 0.035 MHz. Only Vzz is given as a value, and it shows only that the gradient is near zero, since in a metal so small a one may be mostly the k-mesh's noise."]}, "run_times": {"this_property": ["r²SCAN single point with electric field gradients (8 atoms, 2,916 k-points): 11 s on 16 vCPUs (AMD EPYC).", "r²SCAN single point with electric field gradients (8 atoms, 1,372 k-points): 21 s on 4 vCPUs (AMD EPYC).", "r²SCAN single point (8 atoms, 720 k-points): 18 s on 4 vCPUs (AMD EPYC).", "Together these used 5.5 vCPU-minutes."]}}